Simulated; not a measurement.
{"formula": "Hf3CPN", "space_group": "P-3m1", "property": "relaxed structure and formation energy", "method": {"name": "r²SCAN", "program": "dft", "known_error": "On compounds other than oxides and halides in our tests, it missed measured formation enthalpies by 0.06 eV per atom and volumes by 1.6% on average. Its competing phases and elements may have used any of our builds. Put on one zero, their energies agreed within 0.13 meV per atom in nine of ten, but about one magnetic run in fifty ended in another state."}, "notes": ["A learned potential took the relaxation's first steps, and DFT finished it. No distortion of lower symmetry was looked for, except any that an order of spins or orbitals brings, so the crystal may be unstable against one.", "The values with spin–orbit coupling rest on a further run, with no atom moved. All the others leave it out.", "The hull is built from a list of measured and predicted phases of these elements, in the same method. Most of those were relaxed by a learned potential and then loosely by DFT, which in a few left the potential's cell as it was.", "In our tests the cohesive energies of 22 transition metals missed by 0.4 eV per atom on average, and a compound carries its elements' errors in proportion.", "The states at the Fermi level are averaged over about 0.1 eV.", "A label such as Hf1 counts that element's sites, in the structure's order.", "Our list of phases has no other structure of this formula, so none was compared."], "values": {"formation_energy_eV_per_atom": -1.412, "energy_above_hull_meV_per_atom": 112, "cohesive_energy_eV_per_atom": 7.22, "band_gap_eV": 0.0, "states_at_fermi_level_per_eV_per_atom": 0.24, "unenhanced_sommerfeld_coefficient_mJ_per_K2_per_mol_of_atoms": 0.57, "density_g_per_cm3": 11.81, "volume_Å3_per_atom": 13.88, "magnetic_order": "none", "formation_energy_with_spin_orbit_eV_per_atom": -1.41, "band_gap_with_spin_orbit_eV": 0.0, "states_at_fermi_level_with_spin_orbit_per_eV_per_atom": 0.24, "dimensions_of_bonding": 3, "is_polar": false, "nearest_neighbours_Å": {"Hf–C": 2.27, "Hf–N": 2.3, "Hf–P": 2.58}, "neighbours": {"Hf1": "6 N at 2.31 Å and 12 Hf (6 at 3.16 and 6 at 3.35 Å) [HfN₆ octahedron]", "Hf2": "6 C at 2.37 Å and 12 Hf (6 at 3.20 and 6 at 3.35 Å) [HfC₆ octahedron]", "Hf3": "3 N at 2.30 Å, 3 P at 2.58 Å and 10 Hf (3 at 3.16, 6 at 3.35 and 1 at 3.53 Å) [HfN₃P₃ octahedron, angles 81 to 94°]", "Hf4": "3 C at 2.27 Å, 3 P at 2.65 Å and 10 Hf (3 at 3.20, 6 at 3.35 and 1 at 3.53 Å) [HfC₃P₃ octahedron, angles 78 to 95°]", "C": "6 Hf (3 at 2.27 and 3 at 2.37 Å)", "P": "6 Hf (3 at 2.58 and 3 at 2.65 Å)", "N": "6 Hf (3 at 2.30 and 3 at 2.31 Å)"}, "lowest_mixture_of_other_formulas": [{"formula": "Hf2CN", "space_group": "I4_1/amd", "share_of_atoms": 0.667, "formation_energy_eV_per_atom": -1.568, "structure_is_from": "our own calculations"}, {"formula": "HfP", "space_group": "P6_3/mmc", "share_of_atoms": 0.333, "formation_energy_eV_per_atom": -1.437, "structure_is_from": "the Materials Project"}], "energy_above_that_mixture_meV_per_atom": 112}, "structure": {"cell": {"a": 3.349, "c": 17.15}, "sites": [["Hf", "1a", 0, 0, 0], ["Hf", "1b", 0, 0, 0.5], ["Hf", "2d", "1/3", "2/3", 0.1459], ["Hf", "2d", "1/3", "2/3", 0.3516], ["C", "2d", "1/3", "2/3", 0.5796], ["P", "2c", 0, 0, 0.2457], ["N", "2d", "1/3", "2/3", 0.9265]], "relaxed_in": "r²SCAN", "before_relaxation": {"source": "a calculated one from the Open Quantum Materials Database", "space_group": "P-3m1", "cell": {"a": 3.346, "c": 17.204}, "sites": [["Hf", "1a", 0, 0, 0], ["Hf", "1b", 0, 0, 0.5], ["Hf", "2d", "1/3", "2/3", 0.1459], ["Hf", "2d", "1/3", "2/3", 0.3522], ["C", "2d", "1/3", "2/3", 0.5788], ["P", "2c", 0, 0, 0.2466], ["N", "2d", "1/3", "2/3", 0.9262]]}}, "notes_on_the_results": {"notes": ["Through its 0 to 6 C, 0 to 3 P and 0 to 6 N, each Hf shares a face with 0 to 1 Hf, edges with 9 to 12 Hf, and corners with 6 to 9 Hf (Hf–N/C/P–Hf 137 to 180°).", "The formation energy is relative to hcp Hf, graphite, black P (measured enthalpies usually start from red P or else from white P, which lies higher) and N₂ molecules.", "No lower state came from starting with parallel spins.", "Its electrons could fill whole bands, but these overlap the next by at least 0.95 eV."]}, "run_times": {"relaxation_and_ground_state": ["The learned potential PET-MAD, first guess at the structure, which DFT may not use (12 atoms): 11 s on 4 vCPUs (AMD EPYC).", "r²SCAN single point, 5 runs (12 atoms): from 9 s (242 k-points, light settings) to 35 s (576 k-points) on 4 vCPUs, summing to 94 s.", "r²SCAN relaxation, 2 runs (12 atoms): 8 s (576 k-points, 6 steps) and 10 s (288 k-points, 5 steps) on 16 vCPUs.", "r²SCAN single point with band energies (12 atoms, 288 k-points, bands at 172 k-points): 8 s on 16 vCPUs (AMD EPYC).", "r²SCAN single point with density of states (12 atoms, 144 k-points, 1,152-point k-mesh for the density of states): 5 s on 16 vCPUs (AMD EPYC).", "r²SCAN+SOC single point with density of states (12 atoms, 144 k-points, 1,152-point k-mesh for the density of states): 15 s on 16 vCPUs (AMD EPYC).", "Together these used 19 vCPU-minutes."]}}